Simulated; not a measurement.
{"formula": "Hg2Ni2OF6", "space_group": "Fd-3m", "property": "a calculation that gave no result", "of": {"calculation": "magnetocrystalline anisotropy", "settings": {"functional": "r2SCAN", "self-consistent": false}}, "method": {"name": "magnetocrystalline anisotropy, for the crystal as relaxed in r²SCAN+U (U = 2.4 eV on Ni)", "program": "dft"}, "notes": ["The remaining notes are on the crystal's structure and ground state.", "In our tests on five chlorides and bromides, the gap in r²SCAN with a U was up to 1.5 eV too narrow. We have tested no fluoride, whose gap may be several eV too narrow.", "With spin–orbit coupling a gap in r²SCAN+U is usually too narrow, so it needn't be nearer the real one than the gap without.", "r²SCAN+U can choose the wrong magnetic order, or give one to a crystal that really has none."], "structure": {"origin_choice": 2, "cell": {"a": 10.363}, "sites": [["Hg", "16c", 0, 0, 0], ["Ni", "16d", 0.5, 0.5, 0.5], ["O", "8a", 0.125, 0.125, 0.125], ["F", "48f", 0.426, 0.125, 0.125]], "relaxed_in": "r²SCAN+U (U = 2.4 eV on Ni)", "starting_structure": "a measured one from the Crystallography Open Database"}, "ground_state": {"method": "r²SCAN+U", "program": "dft", "energy_above_hull_meV_per_atom": 0, "magnetic_order": "antiferromagnetic"}, "notes_on_the_results": {"notes": ["The anisotropy is not settled, since the spins' response to spin–orbit coupling comes out unstable. An unstable response may be the method's fault, or the calculated collinear order may be no minimum."]}, "run_times": {"this_calculation": ["r²SCAN single point with force-theorem magnetic anisotropy, stopped by an error, 3 runs (22 atoms, 4×4×4 k-mesh, spin-polarised): 55 s to 1.7 min each on 16 vCPUs, summing to 4.0 min."]}}